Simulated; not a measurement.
{"formula": "Ba2Sb2S5", "space_group": "Ima2", "property": "orbital make-up of the electronic states", "method": {"name": "r²SCAN+rVV10, with Löwdin's projections of the states", "program": "our DFT code", "known_error": "In our tests on 61 crystals, our DFT code and VASP agreed within 0.05 eV on a centre and 1 point on a share nine times in ten, but another choice of orbitals often changes a share by 10 to 60% of itself, and typically moves a centre by 0.1 eV, or by 0.3 for an early metal's d and 0.7 for a metal's p."}, "notes": ["Our DFT code projects the states on free atoms' orbitals, made orthogonal by Löwdin's method, and our own script averages over energy, so counts and shares are approximate.", "A shell's centre is the mean energy of the middle 80% of its filled states, over all its element's atoms, and its marks are the means around their 10% and 90% points. Its count includes its share of the bonds, so a formally empty shell has one too.", "Energies are from the valence-band top, and states are counted down to −17 eV. A shell may have gaps between its marks, so its centre is a mean and needn't be a level. Weight in a distant band can pull a mark far out, and the centre too.", "The shares of the highest filled and the lowest empty state are means over any states that are degenerate with them. Those within 0.3 eV can differ, since a flatter band nearby can outweigh that state.", "The rest of the states lies in shells that aren't named, such as most elements' outer s, or in no orbital, as between the atoms. Most metals' empty p shells aren't projected on, so their neighbours' counts and shares take in part of that weight.", "The empty d shell of Ba is projected on for the shares, and not for the counts.", "The d shell of Ba is wide enough to take in part of the neighbours' states, so its weight in the filled states can be too high.", "These states are calculated without spin–orbit coupling, which would split Ba 5p and Sb 5p.", "The remaining notes are on the crystal's structure and ground state.", "Without spin–orbit coupling, a narrow gap in r²SCAN+rVV10 of a compound of Sb, Te, Hg or Tl can be too wide as well as too narrow.", "With spin–orbit coupling a gap in r²SCAN+rVV10 is usually too narrow, so it needn't be nearer the real one than the gap without."], "structure": {"cell": {"a": 18.1, "b": 7.8, "c": 7.593}, "sites": [["Ba", "8c", 0.1098, 0.0139, 0], ["Sb", "4a", 0, 0, 0.4924], ["Sb", "4b", 0.25, 0.5124, 0.0779], ["S", "4b", 0.25, 0.7024, 0.4647], ["S", "8c", 0.0198, 0.7242, 0.2134], ["S", "8c", 0.1468, 0.1036, 0.4045]], "relaxed_in": "r²SCAN+rVV10", "starting_structure": "a calculated one from the Alexandria database"}, "values": {"filled_shells": {"Ba 5p": {"electrons_per_atom": 6.0, "centre_eV": -13.25, "lower_mark_eV": -14.0, "upper_mark_eV": -12.4}, "Sb 5s": {"electrons_per_atom": 1.8, "centre_eV": -9.0, "lower_mark_eV": -14.2, "upper_mark_eV": -1.8}, "Sb 5p": {"electrons_per_atom": 2.5, "centre_eV": null, "lower_mark_eV": null, "upper_mark_eV": -1.8}, "S 3p": {"electrons_per_atom": 5.0, "centre_eV": -2.76, "lower_mark_eV": -5.5, "upper_mark_eV": -1.4}}, "shares_within_0.3_eV_of_the_valence_band_top_percent": {"S 3p": 49, "Sb 5p": 23, "Sb 5s": 19, "Ba 5d": 3, "the rest": 4}, "shares_within_0.3_eV_of_the_conduction_band_bottom_percent": {"Sb 5p": 54, "S 3p": 17, "Ba 5d": 9, "Sb 5s": 2, "the rest": 17}, "shares_of_the_highest_filled_state_percent": {"S 3p": 50, "Sb 5p": 24, "Sb 5s": 20, "Ba 5d": 3, "the rest": 4}, "shares_of_the_lowest_empty_state_percent": {"Sb 5p": 61, "S 3p": 14, "Ba 5d": 4, "Sb 5s": 1, "the rest": 20}}, "ground_state": {"method": "r²SCAN+rVV10", "program": "our DFT code", "energy_above_hull_meV_per_atom": 104, "magnetic_order": "none"}, "notes_on_the_results": {"notes": ["Part of Sb 5p lies far down, among the s bands, which pull its lower mark down to −12.8 eV, and can pull its centre too, which comes out at −4.98 eV, so neither is given as a value.", "The highest energy at which Ba 5p holds most of the states is −12.81 eV, with no empty range between that and the next filled states."]}, "run_times": {"this_property": ["Our DFT code, r²SCAN+rVV10 single point with density of states, 2 runs (18 atoms, 4×4×4 k-mesh, 8×8×8 k-mesh for the density of states): 89 s each on 16 vCPUs (AMD EPYC).", "Of these, the runs added for the analysis of the shells (methods run: r²SCAN+rVV10) used 24 vCPU-minutes.", "Of these, the runs added for the analysis of the band edges (methods run: r²SCAN+rVV10) used 24 vCPU-minutes.", "A calculation may also rest on runs that weren't added for it."]}}